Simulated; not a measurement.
{"material": "amorphous LaYO₃ on monolayer WS₂", "family": "amorphous insulators on monolayer channels", "design": {"channel": "WS2", "host": "Y", "guest": "La", "share": 0.5, "nitrogen": 0}, "what": "one periodic stack of partly crystallised LaYO₃ and monolayer WS₂, with two interfaces", "formula": "La21W12Y21H8O67S24", "method": "A stack is periodic, with one perfect trigonal prismatic sheet of 12 formula units between the two faces of a film of the insulator. The film was melted and quenched alone by the learned potential PET-MAD, with every mass set to 25 u, and four hydrogens on each face, which extra anions balance (two H₂O in an oxide). Restraints kept it within 21 Å, the anions apart, and each hydrogen on an anion near its face. That potential, with D3's dispersion, laid the sheet on the film and set the stack's height. Then r²SCAN+rVV10 relaxed its atoms for up to about eight steps at Γ, and r²SCAN at one other k-point lined up the sheet and the film's middle by the potentials at their atoms. The insulator's edges are medians over 6 cells of the glass alone, which PET-MAD quenched and r²SCAN relaxed. They are from PBE0 with 1/ε∞ of exact exchange, in one snapshot of PET-MAD's zero-point and 300 K vibrations. The sheet is cut from the 2H crystal, as r²SCAN+rVV10 relaxes that. Its edges are the free sheet's in HSE06, each moved as spin–orbit coupling moves r²SCAN's. The code is our DFT code, but for the crystal, the spin–orbit shifts and the glass's ε∞, which are VASP's.", "check_against_measurements": {"summary": "This method failed its check, against 20 barriers for holes by photoemission on MoS₂ and WS₂ of one or more layers. A change of insulator was 1.31 eV off (root mean square), where 0.5 was allowed and predicting no change gives 1.28. The values were 1.0 eV off, and the worst, one each of TiO₂ and ZnO, 2.5 eV. Three changes of channel on silica were 0.95 eV off, against 0.57. Six conduction edges by internal photoemission were from 0.4 eV too low to 1.4 eV too high. These figures are from before hydrogen was tethered to the anions in the melt. The channel's gap, which the barrier for electrons subtracts, is unchecked, as are the density, the permittivity and the bonds.", "properties": {}}, "caveats": ["The barriers rest on the dipoles of the film's faces, which the potential and the assumed amount of hydrogen set, and the standard errors leave that out. The potential feels no long-range field, and nothing keeps a film unpolarised. So a stack's barriers are for the film's middle, between faces whose own can differ by 2 eV. An insulator that is grown on a sheet may meet it quite differently, and its screening of the sheet's gap isn't included.", "A stack has a gap if r²SCAN gives it over 0.3 eV at its one k-point. The others are averaged in, and the mean is unsound if they are the majority.", "By our own rule, a cell is partly crystallised if its cations' strongest Bragg peak is over half a perfect crystal's. Glassy ones have 0.15 to 0.4 of it, and some lie between.", "The hybrid's gaps of these glasses can miss those of real films by about 2 eV either way. Silica's is 9.9 eV against a measured 8.9 (Afanas'ev and Stesmans, 2000).", "The quick quench leaves defects in some films, such as molecules of water, or silicon with under four anions."], "against_photoemission": "This very pair wasn't compared. In the check's Y₂O₃ on monolayer WS₂, the barrier for holes is 1.40 eV below one group's measured value. This design may miss by another amount.", "this_stack": {"electron_barrier_ev": 3.41, "hole_barrier_ev": -0.114, "r2scan_gap_at_one_k_point_ev": 1.099}, "mean_of_all_stacks": {"electron_barrier_ev": 3.255, "hole_barrier_ev": 0.04, "percent_with_a_gap": 100.0}, "partly_crystallised": true, "strongest_bragg_peak_of_the_cations": 0.674, "closest_pair_across_without_hydrogen": {"atoms": "S–O", "angstrom": 2.84}, "hydrogens_on_no_anion": 0, "quench_ps": 14.1, "structure_from_learned_potential": {"lattice_angstrom": [[10.97, 0.0, 0.0], [-5.485, 9.5, 0.0], [0.0, 0.0, 24.396]], "sites_fractional": [["W", 0.1514, 0.6821, 0.0527], ["S", 0.8171, 0.3499, 0.9902], ["S", 0.8176, 0.3479, 0.1182], ["W", 0.3188, 0.0145, 0.0521], ["S", 0.9826, 0.6796, 0.9889], ["S", 0.9871, 0.6839, 0.1176], ["W", 0.1511, 0.1823, 0.053], ["S", 0.8169, 0.848, 0.9888], ["S", 0.82, 0.8513, 0.1172], ["W", 0.3187, 0.5155, 0.0539], ["S", 0.9848, 0.183, 0.9888], ["S", 0.9815, 0.1818, 0.1157], ["W", 0.485, 0.8487, 0.0523], ["S", 0.1522, 0.5145, 0.9899], ["S", 0.1517, 0.5166, 0.1176], ["W", 0.4847, 0.3487, 0.0545], ["S", 0.151, 0.0157, 0.9885], ["S", 0.1519, 0.0132, 0.1153], ["W", 0.6519, 0.6831, 0.054], ["S", 0.319, 0.3485, 0.9903], ["S", 0.317, 0.3485, 0.1179], ["W", 0.8168, 0.0149, 0.0523], ["S", 0.4853, 0.6807, 0.9892], ["S", 0.4849, 0.6837, 0.1173], ["W", 0.6511, 0.1817, 0.0534], ["S", 0.3185, 0.8484, 0.988], ["S", 0.3183, 0.8483, 0.1161], ["W", 0.8188, 0.5158, 0.0551], ["S", 0.4858, 0.1844, 0.9892], ["S", 0.4832, 0.1803, 0.1176], ["W", 0.9837, 0.8473, 0.0525], ["S", 0.653, 0.516, 0.9916], ["S", 0.6512, 0.5163, 0.1186], ["W", 0.9842, 0.3496, 0.0534], ["S", 0.6515, 0.0162, 0.9882], ["S", 0.6508, 0.0148, 0.1165], ["O", 0.0106, 0.0378, 0.5736], ["O", 0.7281, 0.6428, 0.5393], ["Y", 0.8421, 0.5617, 0.5885], ["Y", 0.3073, 0.1743, 0.4945], ["O", 0.1142, 0.1501, 0.2175], ["O", 0.0405, 0.1616, 0.3299], ["O", 0.6044, 0.6309, 0.7239], ["Y", 0.8278, 0.2435, 0.6273], ["Y", 0.3568, 0.6412, 0.4114], ["Y", 0.8733, 0.932, 0.65], ["Y", 0.3887, 0.5172, 0.7621], ["O", 0.1426, 0.4111, 0.7722], ["O", 0.3572, 0.5669, 0.252], ["La", 0.0207, 0.6002, 0.4364], ["La", 0.0799, 0.1582, 0.7643], ["O", 0.494, 0.799, 0.3436], ["O", 0.6137, 0.9585, 0.7656], ["O", 0.7504, 0.0866, 0.314], ["O", 0.7989, 0.6515, 0.8168], ["La", 0.8893, 0.9857, 0.262], ["O", 0.3162, 0.447, 0.6739], ["La", 0.8567, 0.329, 0.3318], ["Y", 0.275, 0.4856, 0.5297], ["O", 0.0309, 0.3965, 0.2538], ["La", 0.9363, 0.8503, 0.5059], ["O", 0.2392, 0.7838, 0.6368], ["O", 0.8065, 0.8528, 0.3367], ["Y", 0.5276, 0.253, 0.6001], ["Y", 0.5307, 0.5821, 0.6348], ["Y", 0.6562, 0.591, 0.4526], ["O", 0.8926, 0.2439, 0.4296], ["O", 0.1813, 0.2749, 0.4937], ["La", 0.0771, 0.9712, 0.3772], ["O", 0.5976, 0.561, 0.3605], ["O", 0.1636, 0.9988, 0.8085], ["O", 0.2274, 0.1254, 0.6884], ["O", 0.4987, 0.2095, 0.4514], ["Y", 0.556, 0.6706, 0.2917], ["O", 0.0669, 0.9111, 0.2853], ["O", 0.9134, 0.7502, 0.6439], ["O", 0.1355, 0.2351, 0.8658], ["La", 0.7146, 0.8122, 0.7939], ["Y", 0.8201, 0.6305, 0.3296], ["La", 0.4928, 0.3047, 0.3568], ["La", 0.5848, 0.8532, 0.5296], ["O", 0.1605, 0.4986, 0.4575], ["O", 0.3544, 0.6977, 0.7313], ["O", 0.1824, 0.9433, 0.4717], ["O", 0.4129, 0.6592, 0.5837], ["La", 0.1414, 0.5479, 0.6858], ["O", 0.9057, 0.7356, 0.4167], ["O", 0.4951, 0.1113, 0.8339], ["O", 0.6575, 0.84, 0.6298], ["La", 0.7418, 0.4693, 0.8651], ["O", 0.4792, 0.6782, 0.8281], ["O", 0.8575, 0.0717, 0.8288], ["Y", 0.1835, 0.2482, 0.6286], ["La", 0.1285, 0.8728, 0.7026], ["Y", 0.7085, 0.1647, 0.8097], ["O", 0.9864, 0.5753, 0.3338], ["O", 0.3604, 0.7856, 0.4893], ["O", 0.0653, 0.3464, 0.5818], ["O", 0.6008, 0.151, 0.6611], ["O", 0.959, 0.1657, 0.6751], ["O", 0.4309, 0.069, 0.3301], ["La", 0.3154, 0.1957, 0.8717], ["La", 0.2729, 0.0466, 0.2439], ["Y", 0.7674, 0.9868, 0.3975], ["O", 0.6938, 0.3511, 0.7754], ["O", 0.3589, 0.9574, 0.7341], ["O", 0.3302, 0.8681, 0.2441], ["La", 0.0909, 0.4207, 0.8611], ["O", 0.2332, 0.4702, 0.3509], ["Y", 0.2412, 0.8349, 0.5496], ["O", 0.443, 0.5467, 0.4673], ["O", 0.3466, 0.2957, 0.7856], ["O", 0.749, 0.6817, 0.2487], ["O", 0.906, 0.4572, 0.6552], ["O", 0.6121, 0.017, 0.4458], ["La", 0.3911, 0.963, 0.4205], ["O", 0.0473, 0.6569, 0.74], ["O", 0.3787, 0.0594, 0.5572], ["O", 0.2627, 0.193, 0.4025], ["O", 0.9653, 0.0405, 0.4443], ["O", 0.7709, 0.4423, 0.4287], ["Y", 0.1225, 0.2911, 0.4082], ["La", 0.8026, 0.5645, 0.7236], ["O", 0.0183, 0.6833, 0.5295], ["Y", 0.964, 0.1737, 0.5188], ["O", 0.6375, 0.4567, 0.6455], ["O", 0.7042, 0.8144, 0.4618], ["La", 0.2061, 0.6562, 0.2893], ["O", 0.728, 0.3379, 0.5578], ["O", 0.3763, 0.3323, 0.5746], ["La", 0.3806, 0.8307, 0.8105], ["O", 0.3609, 0.2692, 0.2793], ["O", 0.7061, 0.3934, 0.3077], ["O", 0.1838, 0.6728, 0.8706], ["O", 0.2312, 0.7446, 0.3825], ["O", 0.9211, 0.918, 0.7361], ["O", 0.5102, 0.4313, 0.8821], ["O", 0.8592, 0.3397, 0.8626], ["O", 0.6315, 0.8674, 0.2337], ["Y", 0.7069, 0.2433, 0.4757], ["Y", 0.5329, 0.9679, 0.2874], ["Y", 0.2141, 0.3452, 0.2738], ["La", 0.4566, 0.1931, 0.74], ["O", 0.7556, 0.1019, 0.5518], ["La", 0.4843, 0.8906, 0.6738], ["H", 0.5899, 0.8265, 0.1988], ["H", 0.1132, 0.1697, 0.1792], ["H", 0.7365, 0.6252, 0.2166], ["H", 0.9976, 0.392, 0.217], ["H", 0.0869, 0.9109, 0.8219], ["H", 0.1721, 0.7123, 0.904], ["H", 0.9227, 0.1044, 0.8595], ["H", 0.4995, 0.5129, 0.875]]}, "structure_after_r2scan": {"lattice_angstrom": [[10.97, 0.0, 0.0], [-5.485, 9.5, 0.0], [0.0, 0.0, 24.396]], "sites_fractional": [["W", 0.1373, 0.6933, 0.0517], ["S", 0.8028, 0.3604, 0.9892], ["S", 0.8028, 0.3582, 0.1181], ["W", 0.3042, 0.025, 0.051], ["S", 0.9682, 0.69, 0.9877], ["S", 0.9723, 0.6946, 0.1171], ["W", 0.1366, 0.193, 0.0522], ["S", 0.8019, 0.8582, 0.9874], ["S", 0.8054, 0.8607, 0.1165], ["W", 0.3038, 0.5256, 0.0529], ["S", 0.97, 0.1935, 0.9876], ["S", 0.9674, 0.1917, 0.116], ["W", 0.4695, 0.8589, 0.0515], ["S", 0.1363, 0.5242, 0.9889], ["S", 0.1372, 0.5273, 0.117], ["W", 0.47, 0.3602, 0.0534], ["S", 0.1362, 0.0262, 0.9871], ["S", 0.1375, 0.0229, 0.1147], ["W", 0.6368, 0.6933, 0.053], ["S", 0.3039, 0.3594, 0.9885], ["S", 0.3028, 0.3595, 0.1175], ["W", 0.8027, 0.0255, 0.0517], ["S", 0.47, 0.6913, 0.9877], ["S", 0.4694, 0.6933, 0.1169], ["W", 0.637, 0.1926, 0.0527], ["S", 0.3038, 0.859, 0.9866], ["S", 0.3037, 0.8593, 0.1158], ["W", 0.8038, 0.5262, 0.0542], ["S", 0.4723, 0.1956, 0.9883], ["S", 0.4687, 0.1909, 0.1169], ["W", 0.9694, 0.8579, 0.0514], ["S", 0.6385, 0.5269, 0.9899], ["S", 0.6362, 0.5267, 0.1181], ["W", 0.9691, 0.3591, 0.0529], ["S", 0.6367, 0.0268, 0.9873], ["S", 0.6358, 0.0249, 0.1164], ["O", 0.0213, 0.0393, 0.5741], ["O", 0.7331, 0.6354, 0.5389], ["Y", 0.8497, 0.558, 0.5887], ["Y", 0.307, 0.1689, 0.4965], ["O", 0.116, 0.1495, 0.2169], ["O", 0.046, 0.1577, 0.3317], ["O", 0.6063, 0.6259, 0.724], ["Y", 0.8329, 0.2392, 0.6266], ["Y", 0.3627, 0.6438, 0.4123], ["Y", 0.8795, 0.9271, 0.6499], ["Y", 0.3921, 0.5118, 0.7623], ["O", 0.1443, 0.4042, 0.7716], ["O", 0.3609, 0.5611, 0.2481], ["La", 0.0256, 0.5963, 0.4369], ["La", 0.0826, 0.1526, 0.7619], ["O", 0.4845, 0.7863, 0.339], ["O", 0.6145, 0.9505, 0.7677], ["O", 0.7572, 0.0838, 0.3145], ["O", 0.7906, 0.6343, 0.8185], ["La", 0.8925, 0.9827, 0.2654], ["O", 0.3195, 0.4387, 0.6752], ["La", 0.8612, 0.33, 0.3322], ["Y", 0.2801, 0.4891, 0.5319], ["O", 0.0393, 0.3942, 0.254], ["La", 0.9451, 0.8479, 0.5089], ["O", 0.2433, 0.7797, 0.6385], ["O", 0.8117, 0.8492, 0.339], ["Y", 0.5373, 0.2538, 0.5962], ["Y", 0.5323, 0.5741, 0.6352], ["Y", 0.663, 0.5998, 0.4528], ["O", 0.9042, 0.2377, 0.4306], ["O", 0.1926, 0.2808, 0.4946], ["La", 0.0853, 0.9659, 0.379], ["O", 0.5989, 0.5569, 0.3621], ["O", 0.1631, 0.9854, 0.8103], ["O", 0.227, 0.1214, 0.6893], ["O", 0.5056, 0.2092, 0.458], ["Y", 0.5553, 0.6611, 0.2917], ["O", 0.0713, 0.906, 0.2856], ["O", 0.9234, 0.7492, 0.642], ["O", 0.1341, 0.2309, 0.8685], ["La", 0.7178, 0.8049, 0.7944], ["Y", 0.8255, 0.6274, 0.3302], ["La", 0.5048, 0.3034, 0.3583], ["La", 0.5898, 0.8434, 0.5299], ["O", 0.1699, 0.4985, 0.4571], ["O", 0.3601, 0.6924, 0.7313], ["O", 0.1875, 0.9374, 0.4729], ["O", 0.4076, 0.6597, 0.5897], ["La", 0.1498, 0.5441, 0.6824], ["O", 0.9059, 0.7264, 0.4183], ["O", 0.5105, 0.1311, 0.8381], ["O", 0.6648, 0.8337, 0.6282], ["La", 0.7147, 0.4387, 0.8606], ["O", 0.4791, 0.6691, 0.8296], ["O", 0.8636, 0.0697, 0.828], ["Y", 0.1901, 0.2436, 0.6276], ["La", 0.1373, 0.8701, 0.7028], ["Y", 0.7135, 0.1584, 0.8085], ["O", 0.9945, 0.5772, 0.3318], ["O", 0.3678, 0.7897, 0.4909], ["O", 0.0718, 0.3452, 0.5831], ["O", 0.605, 0.1457, 0.6574], ["O", 0.962, 0.1587, 0.675], ["O", 0.4306, 0.0636, 0.3293], ["La", 0.3149, 0.1852, 0.869], ["La", 0.2787, 0.0453, 0.2473], ["Y", 0.7859, 0.9946, 0.3995], ["O", 0.7041, 0.3446, 0.7716], ["O", 0.3707, 0.9616, 0.7346], ["O", 0.3423, 0.8705, 0.2404], ["La", 0.091, 0.4166, 0.8585], ["O", 0.2473, 0.4711, 0.3509], ["Y", 0.246, 0.8312, 0.5519], ["O", 0.4613, 0.5774, 0.474], ["O", 0.3536, 0.292, 0.786], ["O", 0.7501, 0.675, 0.249], ["O", 0.9111, 0.4528, 0.655], ["O", 0.619, 0.016, 0.4415], ["La", 0.3952, 0.9631, 0.4221], ["O", 0.0576, 0.6547, 0.741], ["O", 0.3667, 0.0567, 0.5629], ["O", 0.2736, 0.1898, 0.4038], ["O", 0.9837, 0.0423, 0.4462], ["O", 0.7778, 0.4227, 0.4184], ["Y", 0.134, 0.2906, 0.4088], ["La", 0.8134, 0.564, 0.7232], ["O", 0.0254, 0.6771, 0.53], ["Y", 0.9729, 0.1735, 0.5192], ["O", 0.6416, 0.4489, 0.6463], ["O", 0.724, 0.8228, 0.4631], ["La", 0.2148, 0.657, 0.2905], ["O", 0.7401, 0.3365, 0.5561], ["O", 0.3867, 0.34, 0.5755], ["La", 0.3811, 0.8217, 0.8085], ["O", 0.3694, 0.2711, 0.2802], ["O", 0.7118, 0.3944, 0.3034], ["O", 0.2032, 0.6713, 0.8784], ["O", 0.2344, 0.7432, 0.3839], ["O", 0.9228, 0.9068, 0.7363], ["O", 0.4938, 0.4244, 0.8888], ["O", 0.8557, 0.3309, 0.8658], ["O", 0.635, 0.8635, 0.2332], ["Y", 0.7163, 0.2385, 0.4746], ["Y", 0.5395, 0.9659, 0.2882], ["Y", 0.2195, 0.3425, 0.275], ["La", 0.4659, 0.1961, 0.7347], ["O", 0.7618, 0.0971, 0.5499], ["La", 0.4902, 0.8849, 0.6724], ["H", 0.5786, 0.8142, 0.2017], ["H", 0.1016, 0.1753, 0.181], ["H", 0.7357, 0.6074, 0.221], ["H", 0.0061, 0.3952, 0.2176], ["H", 0.0741, 0.9037, 0.8198], ["H", 0.1466, 0.7081, 0.8933], ["H", 0.9349, 0.1075, 0.8568], ["H", 0.49, 0.5078, 0.8774]]}, "definitions": "The barrier for holes is the channel's valence edge less the insulator's, and that for electrons is the insulator's conduction edge less the channel's. By our own rule, the glass's valence edge passes over one filled level for every 20 anions, which in oxides usually puts it 0.2 to 0.7 eV under the highest, and with nitrogen can put it further. Its conduction edge passes over up to as many empty levels that are spread over fewer than ten atoms.", "run_times": ["r²SCAN and HSE06 on the channel in our DFT code, 2 runs (3 to 12 atoms): 22 to 28 s each on 16 vCPUs (AMD EPYC, Intel Xeon).", "melt, quench and vibrations of the glass with PET-MAD, 6 runs (95 atoms): 1,310 to 1,797 s each on 4 vCPUs (AMD EPYC).", "r²SCAN relaxation of the glass in our DFT code, 6 runs (95 atoms): 314 to 618 s each on 16 vCPUs (AMD EPYC, Intel Xeon).", "levels of the glass in our DFT code, once with HSE06 and twice with dielectric-dependent PBE0, 6 runs (95 atoms): 247 to 301 s each on 16 vCPUs (AMD EPYC).", "melt and quench of the film with PET-MAD, 16 runs (117 atoms): 1,186 to 2,096 s each on 4 vCPUs (AMD EPYC).", "relaxation of the sheet on the film with PET-MAD and D3, 16 runs (153 atoms): 379 to 645 s each on 4 vCPUs (AMD EPYC).", "r²SCAN+rVV10 relaxation of the stack in our DFT code, 16 runs (153 atoms): 76 to 275 s each on 16 vCPUs (AMD EPYC, Intel Xeon)."]}